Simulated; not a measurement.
{"material": "amorphous Si₀.₇B₀.₃O₀.₄₁N₀.₉₆ on 4H-SiC", "family": "amorphous insulators on GaN and silicon carbide", "design": {"channel": "4H-SiC", "host": "Si", "guest": "B", "share": 0.3, "nitrogen": 0.7}, "what": "one periodic stack of amorphous Si₀.₇B₀.₃O₀.₄₁N₀.₉₆ and 4H-SiC(0001), with two interfaces", "formula": "B16C120H24N58O25Si158", "method": "Quenched from the melt with the learned potential PET-MAD, and partly relaxed in r²SCAN with the channel's inner planes held. The barriers use this stack's line-up, HSE06 edges for the channel, and dielectric-dependent PBE0 edges for the vibrating glass. The channel is two mirrored halves, whose backs are capped with hydrogen and face each other across a gap.", "check_against_measurements": {"summary": "Barriers for holes were compared with 18 photoemission values from three groups, mostly of simple oxides on GaN. A change of insulator within one group's values was 0.63 eV off, against 1.03 eV for predicting no change, but among the metal oxides alone it was hardly better than predicting no change. Barriers for electrons failed the same check (1.6 eV off, no better than no change), and oxynitrides, the interface's own dipole and the other properties are unchecked.", "properties": {"barrier for holes": {"bar": "missed, with an error in a change of 0.63 eV, where 0.5 was allowed and predicting no change gives 1.03", "least_change_taken_as_resolved": "0.65 eV"}}, "failed": {"barrier for electrons": "an error in a change of 1.63 eV, against a bar of 0.50 and 1.60 for predicting no change"}}, "known_limit": "Against 12 measured cases on GaN and SiC, ten of this method's conduction edges were within about 0.8 eV, as often high as low. MgO's was about 3 eV too low, and that of an oxide of Al and Ti 1.5 eV too high. So a change in the barrier for electrons between insulators was no better than predicting none.", "caveats": ["By our own rule, a cell is partly crystallised if its cations' strongest Bragg peak is over half a perfect crystal's. Glassy ones have 0.15 to 0.4 of it, and some lie between.", "The hybrid's gaps of these glasses can miss those of real films by about 2 eV either way. Silica's is 9.9 eV against a measured 8.9 (Afanas'ev and Stesmans, 2000), and MgO's barriers on GaN are 2.3 eV for holes and 0.1 for electrons, against a measured 1.2 and 2.8 (Supardan and colleagues, 2019)."], "quench_ps": 13.8, "partly_crystallised": false, "strongest_bragg_peak_of_the_cations": 0.279, "barriers_ev": {"electrons": 2.304, "holes": 0.466}, "r2scan_gap_at_one_k_point_ev": 1.247, "largest_force_left_ev_angstrom": 0.053, "structure_from_learned_potential": {"lattice_angstrom": [[9.228, 5.328, 0.0], [-9.228, 5.328, 0.0], [0.0, 0.0, 44.358]], "sites_fractional": [["Si", 0.0019, 0.5061, 0.6169], ["Si", 0.1616, 0.8507, 0.6185], ["Si", 0.999, 0.0051, 0.6177], ["Si", 0.1667, 0.33, 0.6173], ["Si", 0.3305, 0.6583, 0.6203], ["Si", 0.3447, 0.1702, 0.6184], ["Si", 0.5012, 0.4943, 0.6162], ["Si", 0.669, 0.8268, 0.6175], ["Si", 0.4902, 0.9913, 0.6188], ["Si", 0.6754, 0.3355, 0.6171], ["Si", 0.8297, 0.6645, 0.6133], ["Si", 0.8333, 0.1699, 0.6182], ["C", 0.1698, 0.6761, 0.6065], ["C", 0.3344, 0.0022, 0.6029], ["C", 0.1721, 0.1663, 0.6042], ["C", 0.3331, 0.4968, 0.6035], ["C", 0.4996, 0.8286, 0.6061], ["C", 0.5077, 0.3331, 0.6028], ["C", 0.6631, 0.6628, 0.6014], ["C", 0.8316, 0.0022, 0.6043], ["C", 0.6631, 0.1623, 0.6056], ["C", 0.8357, 0.4997, 0.6017], ["C", 0.9948, 0.8366, 0.6027], ["C", 0.0013, 0.3359, 0.604], ["Si", 0.1679, 0.669, 0.562], ["Si", 0.3334, 0.0005, 0.5608], ["Si", 0.1682, 0.1665, 0.5612], ["Si", 0.3331, 0.4995, 0.561], ["Si", 0.4995, 0.8321, 0.5619], ["Si", 0.5014, 0.3331, 0.5605], ["Si", 0.6654, 0.6659, 0.5598], ["Si", 0.833, 0.0005, 0.5612], ["Si", 0.6655, 0.1655, 0.5615], ["Si", 0.8332, 0.4993, 0.5599], ["Si", 0.9998, 0.8346, 0.5605], ["Si", 0.0004, 0.3338, 0.561], ["C", 0.1667, 0.5, 0.547], ["C", 0.3333, 0.8333, 0.547], ["C", 0.1667, 1.0, 0.547], ["C", 0.3333, 0.3333, 0.547], ["C", 0.5, 0.6667, 0.547], ["C", 0.5, 0.1667, 0.547], ["C", 0.6667, 0.5, 0.547], ["C", 0.8333, 0.8333, 0.547], ["C", 0.6667, 1.0, 0.547], ["C", 0.8333, 0.3333, 0.547], ["C", 0.0, 0.6667, 0.547], ["C", 0.0, 0.1667, 0.547], ["Si", 0.1667, 0.5, 0.5043], ["Si", 0.3333, 0.8333, 0.5043], ["Si", 0.1667, 1.0, 0.5043], ["Si", 0.3333, 0.3333, 0.5043], ["Si", 0.5, 0.6667, 0.5043], ["Si", 0.5, 0.1667, 0.5043], ["Si", 0.6667, 0.5, 0.5043], ["Si", 0.8333, 0.8333, 0.5043], ["Si", 0.6667, 1.0, 0.5043], ["Si", 0.8333, 0.3333, 0.5043], ["Si", 0.0, 0.6667, 0.5043], ["Si", 0.0, 0.1667, 0.5043], ["C", 0.1667, 0.6667, 0.4901], ["C", 0.3333, 0.0, 0.4901], ["C", 0.1667, 0.1667, 0.4901], ["C", 0.3333, 0.5, 0.4901], ["C", 0.5, 0.8333, 0.4901], ["C", 0.5, 0.3333, 0.4901], ["C", 0.6667, 0.6667, 0.4901], ["C", 0.8333, 0.0, 0.4901], ["C", 0.6667, 0.1667, 0.4901], ["C", 0.8333, 0.5, 0.4901], ["C", 0.0, 0.8333, 0.4901], ["C", 0.0, 0.3333, 0.4901], ["Si", 0.1667, 0.6667, 0.4475], ["Si", 0.3333, 0.0, 0.4475], ["Si", 0.1667, 0.1667, 0.4475], ["Si", 0.3333, 0.5, 0.4475], ["Si", 0.5, 0.8333, 0.4475], ["Si", 0.5, 0.3333, 0.4475], ["Si", 0.6667, 0.6667, 0.4475], ["Si", 0.8333, 0.0, 0.4475], ["Si", 0.6667, 0.1667, 0.4475], ["Si", 0.8333, 0.5, 0.4475], ["Si", 0.0, 0.8333, 0.4475], ["Si", 0.0, 0.3333, 0.4475], ["C", 1.0, 0.5, 0.4334], ["C", 0.1667, 0.8333, 0.4334], ["C", 0.0, 0.0, 0.4334], ["C", 0.1667, 0.3333, 0.4334], ["C", 0.3333, 0.6667, 0.4334], ["C", 0.3333, 0.1667, 0.4334], ["C", 0.5, 0.5, 0.4334], ["C", 0.6667, 0.8333, 0.4334], ["C", 0.5, 1.0, 0.4334], ["C", 0.6667, 0.3333, 0.4334], ["C", 0.8333, 0.6667, 0.4334], ["C", 0.8333, 0.1667, 0.4334], ["Si", 1.0, 0.5, 0.3908], ["Si", 0.1667, 0.8333, 0.3908], ["Si", 0.0, 0.0, 0.3908], ["Si", 0.1667, 0.3333, 0.3908], ["Si", 0.3333, 0.6667, 0.3908], ["Si", 0.3333, 0.1667, 0.3908], ["Si", 0.5, 0.5, 0.3908], ["Si", 0.6667, 0.8333, 0.3908], ["Si", 0.5, 1.0, 0.3908], ["Si", 0.6667, 0.3333, 0.3908], ["Si", 0.8333, 0.6667, 0.3908], ["Si", 0.8333, 0.1667, 0.3908], ["C", 0.1667, 0.6667, 0.3765], ["C", 0.3333, 0.0, 0.3765], ["C", 0.1667, 0.1667, 0.3765], ["C", 0.3333, 0.5, 0.3765], ["C", 0.5, 0.8333, 0.3765], ["C", 0.5, 0.3333, 0.3765], ["C", 0.6667, 0.6667, 0.3765], ["C", 0.8333, 0.0, 0.3765], ["C", 0.6667, 0.1667, 0.3765], ["C", 0.8333, 0.5, 0.3765], ["C", 0.0, 0.8333, 0.3765], ["C", 0.0, 0.3333, 0.3765], ["H", 0.1667, 0.6667, 0.3524], ["H", 0.3333, 0.0, 0.3524], ["H", 0.1667, 0.1667, 0.3524], ["H", 0.3333, 0.5, 0.3524], ["H", 0.5, 0.8333, 0.3524], ["H", 0.5, 0.3333, 0.3524], ["H", 0.6667, 0.6667, 0.3524], ["H", 0.8333, 0.0, 0.3524], ["H", 0.6667, 0.1667, 0.3524], ["H", 0.8333, 0.5, 0.3524], ["H", 0.0, 0.8333, 0.3524], ["H", 0.0, 0.3333, 0.3524], ["Si", 0.9968, 0.5005, 0.0003], ["Si", 0.1558, 0.8319, 0.0002], ["Si", 0.9986, 0.0015, 0.0011], ["Si", 0.1584, 0.3323, 0.0004], ["Si", 0.3205, 0.6689, 0.9984], ["Si", 0.3291, 0.1718, 0.9993], ["Si", 0.4995, 0.5007, 0.9984], ["Si", 0.6539, 0.8313, 0.9991], ["Si", 0.493, 0.9972, 0.0007], ["Si", 0.6579, 0.3277, 0.9981], ["Si", 0.8278, 0.673, 0.998], ["Si", 0.8283, 0.1724, 0.0003], ["C", 0.1599, 0.668, 0.0151], ["C", 0.3268, 0.0012, 0.0127], ["C", 0.1635, 0.169, 0.0151], ["C", 0.3297, 0.5024, 0.0113], ["C", 0.4907, 0.8298, 0.014], ["C", 0.497, 0.3346, 0.0138], ["C", 0.6611, 0.6692, 0.0132], ["C", 0.8257, 0.9995, 0.0118], ["C", 0.66, 0.1656, 0.0147], ["C", 0.8261, 0.5006, 0.0113], ["C", 0.9924, 0.833, 0.0151], ["C", 0.9951, 0.3342, 0.0155], ["Si", 0.1657, 0.6669, 0.057], ["Si", 0.3321, 0.0005, 0.0562], ["Si", 0.1666, 0.1671, 0.0571], ["Si", 0.333, 0.5007, 0.0557], ["Si", 0.4984, 0.8322, 0.0567], ["Si", 0.4997, 0.3335, 0.0565], ["Si", 0.6659, 0.6673, 0.0564], ["Si", 0.8316, 0.9995, 0.0562], ["Si", 0.6657, 0.1671, 0.0569], ["Si", 0.8318, 0.5002, 0.0556], ["Si", 0.9986, 0.8327, 0.057], ["Si", 0.9993, 0.3335, 0.0572], ["C", 0.1667, 0.5, 0.0708], ["C", 0.3333, 0.8333, 0.0708], ["C", 0.1667, 1.0, 0.0708], ["C", 0.3333, 0.3333, 0.0708], ["C", 0.5, 0.6667, 0.0708], ["C", 0.5, 0.1667, 0.0708], ["C", 0.6667, 0.5, 0.0708], ["C", 0.8333, 0.8333, 0.0708], ["C", 0.6667, 1.0, 0.0708], ["C", 0.8333, 0.3333, 0.0708], ["C", 0.0, 0.6667, 0.0708], ["C", 0.0, 0.1667, 0.0708], ["Si", 0.1667, 0.5, 0.1135], ["Si", 0.3333, 0.8333, 0.1135], ["Si", 0.1667, 1.0, 0.1135], ["Si", 0.3333, 0.3333, 0.1135], ["Si", 0.5, 0.6667, 0.1135], ["Si", 0.5, 0.1667, 0.1135], ["Si", 0.6667, 0.5, 0.1135], ["Si", 0.8333, 0.8333, 0.1135], ["Si", 0.6667, 1.0, 0.1135], ["Si", 0.8333, 0.3333, 0.1135], ["Si", 0.0, 0.6667, 0.1135], ["Si", 0.0, 0.1667, 0.1135], ["C", 0.1667, 0.6667, 0.1277], ["C", 0.3333, 0.0, 0.1277], ["C", 0.1667, 0.1667, 0.1277], ["C", 0.3333, 0.5, 0.1277], ["C", 0.5, 0.8333, 0.1277], ["C", 0.5, 0.3333, 0.1277], ["C", 0.6667, 0.6667, 0.1277], ["C", 0.8333, 0.0, 0.1277], ["C", 0.6667, 0.1667, 0.1277], ["C", 0.8333, 0.5, 0.1277], ["C", 0.0, 0.8333, 0.1277], ["C", 0.0, 0.3333, 0.1277], ["Si", 0.1667, 0.6667, 0.1703], ["Si", 0.3333, 0.0, 0.1703], ["Si", 0.1667, 0.1667, 0.1703], ["Si", 0.3333, 0.5, 0.1703], ["Si", 0.5, 0.8333, 0.1703], ["Si", 0.5, 0.3333, 0.1703], ["Si", 0.6667, 0.6667, 0.1703], ["Si", 0.8333, 0.0, 0.1703], ["Si", 0.6667, 0.1667, 0.1703], ["Si", 0.8333, 0.5, 0.1703], ["Si", 0.0, 0.8333, 0.1703], ["Si", 0.0, 0.3333, 0.1703], ["C", 1.0, 0.5, 0.1844], ["C", 0.1667, 0.8333, 0.1844], ["C", 0.0, 0.0, 0.1844], ["C", 0.1667, 0.3333, 0.1844], ["C", 0.3333, 0.6667, 0.1844], ["C", 0.3333, 0.1667, 0.1844], ["C", 0.5, 0.5, 0.1844], ["C", 0.6667, 0.8333, 0.1844], ["C", 0.5, 1.0, 0.1844], ["C", 0.6667, 0.3333, 0.1844], ["C", 0.8333, 0.6667, 0.1844], ["C", 0.8333, 0.1667, 0.1844], ["Si", 1.0, 0.5, 0.227], ["Si", 0.1667, 0.8333, 0.227], ["Si", 0.0, 0.0, 0.227], ["Si", 0.1667, 0.3333, 0.227], ["Si", 0.3333, 0.6667, 0.227], ["Si", 0.3333, 0.1667, 0.227], ["Si", 0.5, 0.5, 0.227], ["Si", 0.6667, 0.8333, 0.227], ["Si", 0.5, 1.0, 0.227], ["Si", 0.6667, 0.3333, 0.227], ["Si", 0.8333, 0.6667, 0.227], ["Si", 0.8333, 0.1667, 0.227], ["C", 0.1667, 0.6667, 0.2413], ["C", 0.3333, 0.0, 0.2413], ["C", 0.1667, 0.1667, 0.2413], ["C", 0.3333, 0.5, 0.2413], ["C", 0.5, 0.8333, 0.2413], ["C", 0.5, 0.3333, 0.2413], ["C", 0.6667, 0.6667, 0.2413], ["C", 0.8333, 0.0, 0.2413], ["C", 0.6667, 0.1667, 0.2413], ["C", 0.8333, 0.5, 0.2413], ["C", 0.0, 0.8333, 0.2413], ["C", 0.0, 0.3333, 0.2413], ["H", 0.1667, 0.6667, 0.2654], ["H", 0.3333, 0.0, 0.2654], ["H", 0.1667, 0.1667, 0.2654], ["H", 0.3333, 0.5, 0.2654], ["H", 0.5, 0.8333, 0.2654], ["H", 0.5, 0.3333, 0.2654], ["H", 0.6667, 0.6667, 0.2654], ["H", 0.8333, 0.0, 0.2654], ["H", 0.6667, 0.1667, 0.2654], ["H", 0.8333, 0.5, 0.2654], ["H", 0.0, 0.8333, 0.2654], ["H", 0.0, 0.3333, 0.2654], ["Si", 0.8768, 0.311, 0.883], ["N", 0.1278, 0.3052, 0.9618], ["O", 0.3622, 0.3138, 0.861], ["Si", 0.9975, 0.8464, 0.9465], ["O", 0.0112, 0.0435, 0.7605], ["N", 0.1669, 0.3192, 0.6567], ["N", 0.1293, 0.1578, 0.9107], ["B", 0.0647, 0.9539, 0.673], ["N", 0.2388, 0.8328, 0.8061], ["Si", 0.6246, 0.2849, 0.8122], ["N", 0.0981, 0.6662, 0.9106], ["Si", 0.6608, 0.6658, 0.942], ["B", 0.3928, 0.3631, 0.8898], ["O", 0.2555, 0.0043, 0.8517], ["N", 0.3892, 0.3453, 0.7526], ["N", 0.8506, 0.1947, 0.6579], ["B", 0.2621, 0.3109, 0.8382], ["N", 0.6552, 0.6814, 0.906], ["N", 0.4019, 0.7067, 0.8091], ["Si", 0.7151, 0.5887, 0.7893], ["N", 0.0315, 0.9237, 0.7056], ["Si", 0.8889, 0.8443, 0.8565], ["Si", 0.2712, 0.6536, 0.6917], ["O", 0.09, 0.53, 0.8057], ["O", 0.685, 0.7974, 0.6538], ["N", 0.8173, 0.285, 0.7074], ["Si", 0.5735, 0.8076, 0.7942], ["N", 0.488, 0.4642, 0.6552], ["B", 0.7391, 0.1637, 0.728], ["Si", 0.7957, 0.1387, 0.7933], ["N", 0.6151, 0.6669, 0.8033], ["N", 0.3451, 0.4299, 0.8153], ["Si", 0.9787, 0.1612, 0.8469], ["N", 0.515, 0.9948, 0.9626], ["O", 0.0214, 0.1911, 0.7087], ["N", 0.1335, 0.3113, 0.8567], ["Si", 0.6154, 0.324, 0.8825], ["Si", 0.9608, 0.4535, 0.7206], ["B", 0.7477, 0.725, 0.667], ["Si", 0.0071, 0.181, 0.6724], ["B", 0.1693, 0.0579, 0.843], ["N", 0.8269, 0.7122, 0.9588], ["N", 0.4273, 0.7273, 0.7137], ["N", 0.8677, 0.5894, 0.8062], ["Si", 0.391, 0.7596, 0.8734], ["B", 0.1846, 0.8638, 0.7793], ["N", 0.0861, 0.7846, 0.7532], ["Si", 0.3704, 0.974, 0.8314], ["Si", 0.305, 0.9304, 0.6755], ["N", 0.596, 0.039, 0.7172], ["B", 0.3849, 0.5869, 0.7283], ["N", 0.0213, 0.4984, 0.962], ["N", 0.3283, 0.2054, 0.9601], ["O", 0.4261, 0.7852, 0.9099], ["N", 0.3231, 0.6107, 0.6581], ["Si", 0.9932, 0.3366, 0.948], ["Si", 0.9217, 0.4661, 0.795], ["Si", 0.8603, 0.5446, 0.6711], ["B", 0.7862, 0.2631, 0.6749], ["O", 0.3189, 0.4218, 0.9045], ["N", 0.6246, 0.2914, 0.9585], ["N", 0.0321, 0.0228, 0.8623], ["N", 0.5255, 0.3574, 0.7102], ["Si", 0.9223, 0.6373, 0.7444], ["N", 0.3324, 0.0016, 0.7109], ["Si", 0.4608, 0.6004, 0.8272], ["N", 0.9552, 0.7181, 0.8592], ["Si", 0.4967, 0.3349, 0.9456], ["N", 0.6654, 0.9784, 0.8099], ["N", 0.824, 0.1508, 0.8622], ["O", 0.7322, 0.2975, 0.9011], ["Si", 0.2325, 0.6764, 0.8181], ["N", 0.3559, 0.4676, 0.7075], ["B", 0.4062, 0.0917, 0.7764], ["O", 0.5935, 0.8415, 0.7591], ["N", 0.828, 0.2032, 0.9619], ["Si", 0.9196, 0.085, 0.7365], ["Si", 0.673, 0.983, 0.8498], ["B", 0.8603, 0.8601, 0.7085], ["O", 0.7646, 0.7245, 0.6974], ["N", 0.2207, 0.6852, 0.8569], ["N", 0.1648, 0.9249, 0.6547], ["N", 0.4684, 0.1135, 0.8062], ["O", 0.4496, 0.9671, 0.6554], ["O", 0.1285, 0.5143, 0.7085], ["Si", 0.1484, 0.3182, 0.8951], ["Si", 0.0528, 0.6362, 0.8756], ["O", 0.9001, 0.8196, 0.8195], ["Si", 0.1691, 0.9434, 0.7325], ["N", 0.9087, 0.5758, 0.7069], ["N", 0.4996, 0.3387, 0.906], ["O", 0.3021, 0.6919, 0.9616], ["N", 0.1953, 0.1584, 0.8188], ["B", 0.6211, 0.7266, 0.8798], ["N", 0.8206, 0.1512, 0.7539], ["N", 0.0289, 0.0059, 0.963], ["O", 0.3602, 0.566, 0.7581], ["O", 0.7828, 0.6531, 0.7551], ["O", 0.617, 0.8019, 0.9583], ["N", 0.7017, 0.3497, 0.6603], ["O", 0.006, 0.8905, 0.9101], ["N", 0.4764, 0.6596, 0.8638], ["O", 0.9809, 0.5182, 0.6535], ["N", 0.6243, 0.3362, 0.8472], ["B", 0.9217, 0.7031, 0.8276], ["N", 0.9308, 0.4863, 0.7564], ["N", 0.6205, 0.4019, 0.7838], ["O", 0.3986, 0.1898, 0.6552], ["N", 0.5101, 0.1563, 0.7514], ["N", 0.0057, 0.3318, 0.9093], ["N", 0.4854, 0.9347, 0.8558], ["N", 0.942, 0.1385, 0.8097], ["O", 0.1463, 0.3054, 0.7727], ["B", 0.4101, 0.384, 0.7217], ["Si", 0.5365, 0.3249, 0.7506], ["Si", 0.528, 0.3377, 0.6726], ["Si", 0.0825, 0.151, 0.7905], ["B", 0.4743, 0.0615, 0.7255], ["Si", 0.6598, 0.1515, 0.9468], ["O", 0.9443, 0.4623, 0.8645], ["N", 0.8158, 0.6549, 0.6517], ["B", 0.0578, 0.0231, 0.8967], ["Si", 0.334, 0.4616, 0.6694], ["O", 0.2141, 0.759, 0.6828], ["Si", 0.1575, 0.1698, 0.949], ["Si", 0.5943, 0.8776, 0.7242], ["O", 0.6502, 0.0379, 0.9186], ["N", 0.7885, 0.935, 0.7177], ["N", 0.5349, 0.5036, 0.9596], ["N", 0.2561, 0.012, 0.768], ["N", 0.7877, 0.2896, 0.8033], ["Si", 0.5332, 0.8853, 0.9366], ["N", 0.9932, 0.0209, 0.657], ["Si", 0.1398, 0.6659, 0.9455], ["N", 0.1236, 0.8064, 0.9617], ["N", 0.7327, 0.8573, 0.8627], ["Si", 0.317, 0.4169, 0.7771]]}, "structure_after_r2scan": {"lattice_angstrom": [[9.228, 5.328, 0.0], [-9.228, 5.328, 0.0], [0.0, 0.0, 44.358]], "sites_fractional": [["Si", 0.0041, 0.5058, 0.6172], ["Si", 0.165, 0.8502, 0.6188], ["Si", 0.0017, 0.0042, 0.6181], ["Si", 0.1691, 0.3299, 0.6177], ["Si", 0.3332, 0.6575, 0.6207], ["Si", 0.3462, 0.1689, 0.6187], ["Si", 0.5034, 0.4939, 0.6165], ["Si", 0.6714, 0.8264, 0.618], ["Si", 0.4931, 0.9912, 0.6189], ["Si", 0.6773, 0.335, 0.6175], ["Si", 0.8318, 0.6635, 0.6138], ["Si", 0.8359, 0.1692, 0.6187], ["C", 0.1722, 0.6752, 0.6064], ["C", 0.3371, 0.0018, 0.6028], ["C", 0.1739, 0.1659, 0.6042], ["C", 0.3354, 0.4965, 0.6035], ["C", 0.502, 0.8282, 0.6062], ["C", 0.5093, 0.3327, 0.6028], ["C", 0.6653, 0.6625, 0.6016], ["C", 0.8338, 0.0015, 0.6045], ["C", 0.6655, 0.162, 0.6058], ["C", 0.8376, 0.499, 0.6018], ["C", 0.997, 0.8356, 0.603], ["C", 0.0033, 0.3357, 0.6041], ["Si", 0.1683, 0.669, 0.5622], ["Si", 0.3338, 0.0004, 0.5609], ["Si", 0.1686, 0.1663, 0.5614], ["Si", 0.3335, 0.4994, 0.5611], ["Si", 0.5, 0.8319, 0.5621], ["Si", 0.5018, 0.333, 0.5607], ["Si", 0.6656, 0.6657, 0.5601], ["Si", 0.8332, 0.0003, 0.5615], ["Si", 0.6659, 0.1655, 0.5617], ["Si", 0.8334, 0.4992, 0.5601], ["Si", 0.0001, 0.8344, 0.5607], ["Si", 0.0007, 0.3339, 0.5613], ["C", 0.1667, 0.5, 0.547], ["C", 0.3333, 0.8333, 0.547], ["C", 0.1667, 1.0, 0.547], ["C", 0.3333, 0.3333, 0.547], ["C", 0.5, 0.6667, 0.547], ["C", 0.5, 0.1667, 0.547], ["C", 0.6667, 0.5, 0.547], ["C", 0.8333, 0.8333, 0.547], ["C", 0.6667, 1.0, 0.547], ["C", 0.8333, 0.3333, 0.547], ["C", 0.0, 0.6667, 0.547], ["C", 0.0, 0.1667, 0.547], ["Si", 0.1667, 0.5, 0.5043], ["Si", 0.3333, 0.8333, 0.5043], ["Si", 0.1667, 1.0, 0.5043], ["Si", 0.3333, 0.3333, 0.5043], ["Si", 0.5, 0.6667, 0.5043], ["Si", 0.5, 0.1667, 0.5043], ["Si", 0.6667, 0.5, 0.5043], ["Si", 0.8333, 0.8333, 0.5043], ["Si", 0.6667, 1.0, 0.5043], ["Si", 0.8333, 0.3333, 0.5043], ["Si", 0.0, 0.6667, 0.5043], ["Si", 0.0, 0.1667, 0.5043], ["C", 0.1667, 0.6667, 0.4901], ["C", 0.3333, 0.0, 0.4901], ["C", 0.1667, 0.1667, 0.4901], ["C", 0.3333, 0.5, 0.4901], ["C", 0.5, 0.8333, 0.4901], ["C", 0.5, 0.3333, 0.4901], ["C", 0.6667, 0.6667, 0.4901], ["C", 0.8333, 0.0, 0.4901], ["C", 0.6667, 0.1667, 0.4901], ["C", 0.8333, 0.5, 0.4901], ["C", 0.0, 0.8333, 0.4901], ["C", 0.0, 0.3333, 0.4901], ["Si", 0.1667, 0.6667, 0.4475], ["Si", 0.3333, 0.0, 0.4475], ["Si", 0.1667, 0.1667, 0.4475], ["Si", 0.3333, 0.5, 0.4475], ["Si", 0.5, 0.8333, 0.4475], ["Si", 0.5, 0.3333, 0.4475], ["Si", 0.6667, 0.6667, 0.4475], ["Si", 0.8333, 0.0, 0.4475], ["Si", 0.6667, 0.1667, 0.4475], ["Si", 0.8333, 0.5, 0.4475], ["Si", 0.0, 0.8333, 0.4475], ["Si", 0.0, 0.3333, 0.4475], ["C", 1.0, 0.5, 0.4334], ["C", 0.1667, 0.8333, 0.4334], ["C", 0.0, 0.0, 0.4334], ["C", 0.1667, 0.3333, 0.4334], ["C", 0.3333, 0.6667, 0.4334], ["C", 0.3333, 0.1667, 0.4334], ["C", 0.5, 0.5, 0.4334], ["C", 0.6667, 0.8333, 0.4334], ["C", 0.5, 1.0, 0.4334], ["C", 0.6667, 0.3333, 0.4334], ["C", 0.8333, 0.6667, 0.4334], ["C", 0.8333, 0.1667, 0.4334], ["Si", 1.0, 0.5, 0.3908], ["Si", 0.1667, 0.8333, 0.3908], ["Si", 0.0, 0.0, 0.3908], ["Si", 0.1667, 0.3333, 0.3908], ["Si", 0.3333, 0.6667, 0.3908], ["Si", 0.3333, 0.1667, 0.3908], ["Si", 0.5, 0.5, 0.3908], ["Si", 0.6667, 0.8333, 0.3908], ["Si", 0.5, 1.0, 0.3908], ["Si", 0.6667, 0.3333, 0.3908], ["Si", 0.8333, 0.6667, 0.3908], ["Si", 0.8333, 0.1667, 0.3908], ["C", 0.1667, 0.6667, 0.3765], ["C", 0.3333, 0.0, 0.3765], ["C", 0.1667, 0.1667, 0.3765], ["C", 0.3333, 0.5, 0.3765], ["C", 0.5, 0.8333, 0.3765], ["C", 0.5, 0.3333, 0.3765], ["C", 0.6667, 0.6667, 0.3765], ["C", 0.8333, 0.0, 0.3765], ["C", 0.6667, 0.1667, 0.3765], ["C", 0.8333, 0.5, 0.3765], ["C", 0.0, 0.8333, 0.3765], ["C", 0.0, 0.3333, 0.3765], ["H", 0.1667, 0.6667, 0.3524], ["H", 0.3333, 0.0, 0.3524], ["H", 0.1667, 0.1667, 0.3524], ["H", 0.3333, 0.5, 0.3524], ["H", 0.5, 0.8333, 0.3524], ["H", 0.5, 0.3333, 0.3524], ["H", 0.6667, 0.6667, 0.3524], ["H", 0.8333, 0.0, 0.3524], ["H", 0.6667, 0.1667, 0.3524], ["H", 0.8333, 0.5, 0.3524], ["H", 0.0, 0.8333, 0.3524], ["H", 0.0, 0.3333, 0.3524], ["Si", 0.9991, 0.4997, 0.0004], ["Si", 0.1578, 0.8308, 0.0005], ["Si", 0.001, 0.0007, 0.0013], ["Si", 0.1602, 0.3313, 0.0007], ["Si", 0.323, 0.6684, 0.9988], ["Si", 0.3314, 0.1715, 0.9996], ["Si", 0.5018, 0.5002, 0.9987], ["Si", 0.6565, 0.8306, 0.9993], ["Si", 0.4956, 0.9966, 0.0006], ["Si", 0.66, 0.3267, 0.9984], ["Si", 0.8304, 0.6725, 0.9984], ["Si", 0.8306, 0.1717, 0.0005], ["C", 0.1618, 0.6672, 0.0154], ["C", 0.3291, 0.0006, 0.0127], ["C", 0.1654, 0.1684, 0.0155], ["C", 0.3316, 0.5018, 0.0115], ["C", 0.4932, 0.8294, 0.0142], ["C", 0.4991, 0.3341, 0.0142], ["C", 0.6631, 0.6688, 0.0135], ["C", 0.8281, 0.999, 0.0119], ["C", 0.662, 0.1648, 0.0149], ["C", 0.8284, 0.5, 0.0114], ["C", 0.9946, 0.8326, 0.0155], ["C", 0.9969, 0.3336, 0.0157], ["Si", 0.1659, 0.6667, 0.057], ["Si", 0.3325, 0.0004, 0.0561], ["Si", 0.1668, 0.167, 0.0572], ["Si", 0.3332, 0.5006, 0.0557], ["Si", 0.4986, 0.8321, 0.0567], ["Si", 0.5, 0.3333, 0.0565], ["Si", 0.6661, 0.6672, 0.0564], ["Si", 0.8318, 0.9993, 0.0561], ["Si", 0.6659, 0.1669, 0.0569], ["Si", 0.8321, 0.5, 0.0556], ["Si", 0.9988, 0.8326, 0.0571], ["Si", 0.9994, 0.3333, 0.0573], ["C", 0.1667, 0.5, 0.0708], ["C", 0.3333, 0.8333, 0.0708], ["C", 0.1667, 1.0, 0.0708], ["C", 0.3333, 0.3333, 0.0708], ["C", 0.5, 0.6667, 0.0708], ["C", 0.5, 0.1667, 0.0708], ["C", 0.6667, 0.5, 0.0708], ["C", 0.8333, 0.8333, 0.0708], ["C", 0.6667, 1.0, 0.0708], ["C", 0.8333, 0.3333, 0.0708], ["C", 0.0, 0.6667, 0.0708], ["C", 0.0, 0.1667, 0.0708], ["Si", 0.1667, 0.5, 0.1135], ["Si", 0.3333, 0.8333, 0.1135], ["Si", 0.1667, 1.0, 0.1135], ["Si", 0.3333, 0.3333, 0.1135], ["Si", 0.5, 0.6667, 0.1135], ["Si", 0.5, 0.1667, 0.1135], ["Si", 0.6667, 0.5, 0.1135], ["Si", 0.8333, 0.8333, 0.1135], ["Si", 0.6667, 1.0, 0.1135], ["Si", 0.8333, 0.3333, 0.1135], ["Si", 0.0, 0.6667, 0.1135], ["Si", 0.0, 0.1667, 0.1135], ["C", 0.1667, 0.6667, 0.1277], ["C", 0.3333, 0.0, 0.1277], ["C", 0.1667, 0.1667, 0.1277], ["C", 0.3333, 0.5, 0.1277], ["C", 0.5, 0.8333, 0.1277], ["C", 0.5, 0.3333, 0.1277], ["C", 0.6667, 0.6667, 0.1277], ["C", 0.8333, 0.0, 0.1277], ["C", 0.6667, 0.1667, 0.1277], ["C", 0.8333, 0.5, 0.1277], ["C", 0.0, 0.8333, 0.1277], ["C", 0.0, 0.3333, 0.1277], ["Si", 0.1667, 0.6667, 0.1703], ["Si", 0.3333, 0.0, 0.1703], ["Si", 0.1667, 0.1667, 0.1703], ["Si", 0.3333, 0.5, 0.1703], ["Si", 0.5, 0.8333, 0.1703], ["Si", 0.5, 0.3333, 0.1703], ["Si", 0.6667, 0.6667, 0.1703], ["Si", 0.8333, 0.0, 0.1703], ["Si", 0.6667, 0.1667, 0.1703], ["Si", 0.8333, 0.5, 0.1703], ["Si", 0.0, 0.8333, 0.1703], ["Si", 0.0, 0.3333, 0.1703], ["C", 1.0, 0.5, 0.1844], ["C", 0.1667, 0.8333, 0.1844], ["C", 0.0, 0.0, 0.1844], ["C", 0.1667, 0.3333, 0.1844], ["C", 0.3333, 0.6667, 0.1844], ["C", 0.3333, 0.1667, 0.1844], ["C", 0.5, 0.5, 0.1844], ["C", 0.6667, 0.8333, 0.1844], ["C", 0.5, 1.0, 0.1844], ["C", 0.6667, 0.3333, 0.1844], ["C", 0.8333, 0.6667, 0.1844], ["C", 0.8333, 0.1667, 0.1844], ["Si", 1.0, 0.5, 0.227], ["Si", 0.1667, 0.8333, 0.227], ["Si", 0.0, 0.0, 0.227], ["Si", 0.1667, 0.3333, 0.227], ["Si", 0.3333, 0.6667, 0.227], ["Si", 0.3333, 0.1667, 0.227], ["Si", 0.5, 0.5, 0.227], ["Si", 0.6667, 0.8333, 0.227], ["Si", 0.5, 1.0, 0.227], ["Si", 0.6667, 0.3333, 0.227], ["Si", 0.8333, 0.6667, 0.227], ["Si", 0.8333, 0.1667, 0.227], ["C", 0.1667, 0.6667, 0.2413], ["C", 0.3333, 0.0, 0.2413], ["C", 0.1667, 0.1667, 0.2413], ["C", 0.3333, 0.5, 0.2413], ["C", 0.5, 0.8333, 0.2413], ["C", 0.5, 0.3333, 0.2413], ["C", 0.6667, 0.6667, 0.2413], ["C", 0.8333, 0.0, 0.2413], ["C", 0.6667, 0.1667, 0.2413], ["C", 0.8333, 0.5, 0.2413], ["C", 0.0, 0.8333, 0.2413], ["C", 0.0, 0.3333, 0.2413], ["H", 0.1667, 0.6667, 0.2654], ["H", 0.3333, 0.0, 0.2654], ["H", 0.1667, 0.1667, 0.2654], ["H", 0.3333, 0.5, 0.2654], ["H", 0.5, 0.8333, 0.2654], ["H", 0.5, 0.3333, 0.2654], ["H", 0.6667, 0.6667, 0.2654], ["H", 0.8333, 0.0, 0.2654], ["H", 0.6667, 0.1667, 0.2654], ["H", 0.8333, 0.5, 0.2654], ["H", 0.0, 0.8333, 0.2654], ["H", 0.0, 0.3333, 0.2654], ["Si", 0.8847, 0.3102, 0.8829], ["N", 0.1292, 0.3016, 0.9624], ["O", 0.3705, 0.3128, 0.8614], ["Si", 0.0018, 0.8449, 0.9467], ["O", 0.0196, 0.0438, 0.7606], ["N", 0.1705, 0.3182, 0.657], ["N", 0.1339, 0.1568, 0.911], ["B", 0.0699, 0.9535, 0.6734], ["N", 0.2479, 0.834, 0.8066], ["Si", 0.635, 0.286, 0.8124], ["N", 0.1058, 0.6671, 0.9108], ["Si", 0.6658, 0.6646, 0.9422], ["B", 0.4005, 0.3633, 0.8899], ["O", 0.2665, 0.0051, 0.8523], ["N", 0.3996, 0.3479, 0.7529], ["N", 0.8552, 0.1925, 0.6584], ["B", 0.2721, 0.3105, 0.8383], ["N", 0.6635, 0.6809, 0.9064], ["N", 0.4121, 0.7075, 0.8095], ["Si", 0.7246, 0.589, 0.7894], ["N", 0.0383, 0.9228, 0.7058], ["Si", 0.8993, 0.845, 0.8561], ["Si", 0.2767, 0.6552, 0.6919], ["O", 0.0997, 0.5308, 0.8062], ["O", 0.6886, 0.7975, 0.6542], ["N", 0.8227, 0.2836, 0.7078], ["Si", 0.5834, 0.8074, 0.7944], ["N", 0.4912, 0.4632, 0.6553], ["B", 0.7456, 0.1627, 0.7288], ["Si", 0.8045, 0.1381, 0.7939], ["N", 0.6253, 0.6669, 0.8036], ["N", 0.3542, 0.4298, 0.8156], ["Si", 0.9879, 0.1603, 0.8472], ["N", 0.5214, 0.9942, 0.9627], ["O", 0.029, 0.1904, 0.709], ["N", 0.1421, 0.311, 0.8569], ["Si", 0.6236, 0.3246, 0.8828], ["Si", 0.9664, 0.4523, 0.7208], ["B", 0.7506, 0.7236, 0.6673], ["Si", 0.0112, 0.1796, 0.6728], ["B", 0.1798, 0.0575, 0.8432], ["N", 0.831, 0.7132, 0.9595], ["N", 0.4315, 0.7267, 0.7143], ["N", 0.8771, 0.5894, 0.8062], ["Si", 0.4007, 0.7596, 0.8734], ["B", 0.1957, 0.8652, 0.7794], ["N", 0.0942, 0.7854, 0.7536], ["Si", 0.3807, 0.9747, 0.8317], ["Si", 0.3113, 0.9326, 0.6756], ["N", 0.6031, 0.0378, 0.7176], ["B", 0.3882, 0.5857, 0.7287], ["N", 0.0272, 0.4977, 0.9623], ["N", 0.3324, 0.2069, 0.9607], ["O", 0.4328, 0.7835, 0.9102], ["N", 0.3264, 0.6098, 0.6584], ["Si", 0.9981, 0.3359, 0.948], ["Si", 0.9318, 0.4665, 0.7953], ["Si", 0.8623, 0.542, 0.6715], ["B", 0.7909, 0.2594, 0.6758], ["O", 0.326, 0.4207, 0.9049], ["N", 0.6263, 0.2881, 0.9591], ["N", 0.0422, 0.0225, 0.8627], ["N", 0.5319, 0.3571, 0.7102], ["Si", 0.9311, 0.6374, 0.7448], ["N", 0.3406, 0.0044, 0.7108], ["Si", 0.4703, 0.6001, 0.8274], ["N", 0.9634, 0.7177, 0.8593], ["Si", 0.5009, 0.3342, 0.9458], ["N", 0.6742, 0.9775, 0.8103], ["N", 0.8329, 0.1497, 0.8627], ["O", 0.7394, 0.2958, 0.9015], ["Si", 0.2427, 0.6778, 0.8183], ["N", 0.3625, 0.4679, 0.7078], ["B", 0.4188, 0.0922, 0.7767], ["O", 0.601, 0.8386, 0.7592], ["N", 0.8323, 0.2047, 0.9622], ["Si", 0.9271, 0.0854, 0.737], ["Si", 0.6821, 0.982, 0.85], ["B", 0.8674, 0.8608, 0.7089], ["O", 0.7716, 0.7258, 0.6974], ["N", 0.23, 0.6844, 0.8573], ["N", 0.1709, 0.9267, 0.6547], ["N", 0.4791, 0.1143, 0.8066], ["O", 0.4549, 0.9683, 0.6554], ["O", 0.1345, 0.515, 0.7085], ["Si", 0.1556, 0.3178, 0.8951], ["Si", 0.0619, 0.6364, 0.8756], ["O", 0.9135, 0.8227, 0.8193], ["Si", 0.1778, 0.9431, 0.7328], ["N", 0.9138, 0.574, 0.7072], ["N", 0.5065, 0.3376, 0.9064], ["O", 0.3064, 0.693, 0.9622], ["N", 0.2046, 0.1573, 0.8191], ["B", 0.6305, 0.7248, 0.8799], ["N", 0.8283, 0.1512, 0.7544], ["N", 0.0353, 0.0044, 0.9635], ["O", 0.3649, 0.5649, 0.7585], ["O", 0.7919, 0.654, 0.7552], ["O", 0.6208, 0.8007, 0.9587], ["N", 0.7049, 0.3484, 0.6605], ["O", 0.0145, 0.8904, 0.9105], ["N", 0.4861, 0.6591, 0.8641], ["O", 0.9836, 0.5177, 0.6537], ["N", 0.6345, 0.3378, 0.8475], ["B", 0.9313, 0.7035, 0.8275], ["N", 0.9396, 0.4862, 0.7566], ["N", 0.6297, 0.4025, 0.784], ["O", 0.4023, 0.1898, 0.6553], ["N", 0.522, 0.1574, 0.7515], ["N", 0.0127, 0.3312, 0.9096], ["N", 0.4951, 0.9354, 0.8564], ["N", 0.9504, 0.1365, 0.8101], ["O", 0.1544, 0.3049, 0.7734], ["B", 0.4183, 0.3858, 0.722], ["Si", 0.5454, 0.3251, 0.7508], ["Si", 0.5325, 0.3376, 0.6726], ["Si", 0.0912, 0.15, 0.7909], ["B", 0.483, 0.0627, 0.7254], ["Si", 0.6652, 0.1512, 0.9466], ["O", 0.9524, 0.4626, 0.865], ["N", 0.815, 0.65, 0.6521], ["B", 0.0653, 0.0225, 0.8968], ["Si", 0.3379, 0.4606, 0.6698], ["O", 0.221, 0.7614, 0.683], ["Si", 0.1615, 0.1687, 0.9491], ["Si", 0.6014, 0.8763, 0.7244], ["O", 0.6576, 0.0361, 0.9189], ["N", 0.7961, 0.9351, 0.7183], ["N", 0.541, 0.5031, 0.9603], ["N", 0.2686, 0.0124, 0.768], ["N", 0.7986, 0.2903, 0.8041], ["Si", 0.5388, 0.8846, 0.9368], ["N", 0.998, 0.0202, 0.6575], ["Si", 0.1449, 0.6651, 0.9457], ["N", 0.1248, 0.8021, 0.9623], ["N", 0.7427, 0.8561, 0.8632], ["Si", 0.3248, 0.4165, 0.7775]]}, "definitions": "The barrier for holes is the channel's valence edge less the insulator's, and that for electrons is the insulator's conduction edge less the channel's. By our own rule, the glass's valence edge passes over one filled level for every 20 anions, which in oxides usually puts it 0.2 to 0.7 eV under the highest, and with nitrogen can put it further. Its conduction edge passes over up to as many empty levels that are spread over fewer than ten atoms.", "run_times": ["r²SCAN and HSE06 on the channel's crystal (8 atoms): 8 s on 16 vCPUs (Intel Xeon).", "melt, quench and vibrations of the glass with PET-MAD, 6 runs (135 atoms): 1,531 to 3,110 s each on 4 vCPUs (AMD EPYC, Intel Xeon).", "r²SCAN relaxation of the glass in the DFT code, with no result, 2 runs: 407 to 924 s each on 16 vCPUs (Intel Xeon).", "r²SCAN relaxation of the glass in the DFT code, 4 runs (135 atoms): 185 to 404 s each on 16 vCPUs (Intel Xeon).", "levels of the glass in the DFT code, once with HSE06 and twice with dielectric-dependent PBE0, 4 runs (135 atoms): 255 to 392 s each on 16 vCPUs (Intel Xeon).", "melt and quench of the insulator on the channel with PET-MAD, 10 runs (305 atoms): 1,459 to 2,209 s each on 16 vCPUs (AMD EPYC).", "r²SCAN relaxation of the stack in the DFT code, 10 runs (401 atoms): 203 to 559 s each on 16 vCPUs (Intel Xeon)."]}